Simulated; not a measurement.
{"material": "Pnma GeSe(100) on P3₁21 Te(10-10)", "family": "junctions of semiconductors and insulators", "design": {"substrate": "Te", "film": "GeSe", "fit": 1}, "method": "One abrupt interface between two stoichiometric slabs in vacuum, at 0 K, with the film strained to the substrate. Indices are on the axes of each space group's standard setting. Each crystal was relaxed beforehand in r²SCAN+rVV10 in VASP. The learned potential PET-MAD ranked its faces and endings, and with D3 chose the arrangement, and but for magnetic metals and some other magnets set the film's thinning and inner displacements and each slab's far face, which DFT holds as they are. r²SCAN+rVV10 in our DFT code (PAW, 480 eV, dipole correction) relaxed up to 6 Å on each side of the interface, and the same atoms of each slab alone, for up to three pairs of endings. The values are those of the pair with the highest work of separation less the cost of its two cuts, which is the potential's less what the bare slabs gain in DFT. Band edges are those of the unstrained bulk crystals in HSE06, plus any spin–orbit shift from r²SCAN in VASP, lined up by the atoms' potentials in each slab's middle, and followed to the interface along any field there.", "check_against_measurements": {"summary": "The valence offsets were compared with published measurements on 103 pairs, whatever face was measured, and the conduction offsets on 40, many of them derived from measured gaps. They were 0.91 and 0.93 eV off (root mean square). Half of the valence offsets were within 0.38 eV, but 19 missed by over 1 eV, and the worst by 3.9 eV. Sorted afterwards, those with a face that is said to be made neutral by a partly filled plane, or with a warning of a field, did no better than predicting no change, and those with a gap of over 6 eV were about 1.2 eV off. The work and the dipole are unchecked. About a fifth of the library was added after this comparison: most of its magnets, ordered alloys and semimetals, every crystal of over 24 atoms, and those with Pr, Nd or a noble gas.", "properties": {"valence offset": {"bar": "missed, with a mean error in a change of 0.92 eV, against a bar of 0.35 and 1.76 for predicting no change", "least_change_taken_as_resolved": "0.95 eV"}, "conduction offset": {"bar": "missed, with a mean error in a change of 0.70 eV, against a bar of 0.35 and 1.42 for predicting no change", "least_change_taken_as_resolved": "0.95 eV"}}}, "warnings": ["Nothing tests how far the two crystals would react in time, or whether this interface could be grown. Other faces, endings or oxygen contents can give very different values."], "caution": "Some of these results are doubtful; see the notes after them.", "substrate": {"formula": "Te", "space_group": "P3_121", "lattice_lengths_A": [4.467, 4.467, 5.95], "face": "(10-10)", "cells_in_the_ending": 1, "outer_planes_before_relaxing": "Te, Te at 1.0 Å, Te at 2.1 Å", "hse06_gap_eV": 0.41, "r2scan_rvv10_gap_without_spin_orbit_coupling_eV": 0.34, "spin_orbit_coupling_included": true, "bare_ionisation_energy_eV": 4.7, "bare_electron_affinity_eV": 4.29}, "film": {"formula": "GeSe", "space_group": "Pnma", "lattice_lengths_A": [10.904, 3.785, 4.571], "face": "(100)", "cells_in_the_ending": 1, "outer_planes_before_relaxing": "GeSe, GeSe at 2.6 Å", "on_the_relaxed_bare_face": "each element's outermost atom lies at a depth of 0.0 Å for Ge and 0.2 Å for Se", "note": "The lattice lengths are the unstrained crystal's, and the bare levels the strained film's.", "hse06_gap_eV": 1.33, "r2scan_rvv10_gap_without_spin_orbit_coupling_eV": 1.04, "spin_orbit_coupling_included": true, "bare_ionisation_energy_eV": 4.96, "bare_electron_affinity_eV": 3.63}, "fit": "3 cells of GeSe(100) on 2 of Te(10-10), with [001] along [1-210], in 53.2 Å² and 96 atoms; the film is strained by +4.8% and −2.3% in the plane and −0.1% along its normal", "values": {"valence_offset_eV": -0.29, "conduction_offset_eV": 0.63, "work_of_separation_J_per_m2": 0.32, "shortest_distance_across_A": 3.23, "interface_dipole_eV": -0.03, "alignment": "straddling (type I), with the lower conduction edge in Te and the higher valence edge in Te"}, "standard_errors": {}, "definitions": {"valence_offset_eV": "The film's valence edge less the substrate's.", "conduction_offset_eV": "The film's conduction edge less the substrate's.", "work_of_separation_J_per_m2": "The energy to part the interface into two relaxed slabs, with the film still strained.", "shortest_distance_across_A": "The shortest distance between an atom of the substrate and one of the film.", "interface_dipole_eV": "How far joining raises the film's levels against the substrate's, from where a common vacuum level puts them."}, "search": ["the learned potential PET-MAD, with D3's dispersion, relaxed 32 placings, and has a work of separation of 0.32 J/m² for this one", "Te ends, before relaxing and in one cell of its face, in Te, Te at 1.0 Å, Te at 2.1 Å", "GeSe ends, before relaxing and in one cell of its face, in GeSe, GeSe at 2.6 Å"], "other_endings": [], "bonding": "shortest distance across 3.23 Å (Ge–Te, the film's atom first); contacts within 1.17 times their covalent radii and 0.7 Å of both atoms' shortest: none", "structure": {"cell_A": [[4.467, 0.0, 0.0], [0.0, 11.901, 0.0], [0.0, 0.0, 64.0]], "symbols": "Te Te Te Te Te Te Te Te Te Te Te Te Te Te Te Te Te Te Te Te Te Te Te Te Te Te Te Te Te Te Te Te Te Te Te Te Ge Se Se Ge Ge Se Se Ge Ge Se Se Ge Ge Se Se Ge Ge Se Se Ge Ge Se Se Ge Ge Se Se Ge Ge Se Se Ge Ge Se Se Ge Ge Se Se Ge Ge Se Se Ge Ge Se Se Ge Ge Se Se Ge Ge Se Se Ge Ge Se Se Ge", "substrate_atoms": 36, "positions_from_the_learned_potential_A": [[2.75, 11.79, 7.45], [1.07, 1.9, 8.37], [2.82, 3.88, 9.48], [0.57, 11.89, 11.37], [3.28, 1.98, 12.39], [0.59, 3.97, 13.41], [2.83, 0.0, 15.23], [1.05, 1.98, 16.25], [2.83, 3.97, 17.28], [0.59, 0.0, 19.1], [3.28, 1.98, 20.12], [0.59, 3.97, 21.15], [2.83, 0.0, 22.96], [1.05, 1.98, 23.99], [2.8, 3.98, 25.01], [0.53, 0.09, 26.91], [3.26, 2.06, 28.02], [0.45, 4.1, 28.97], [2.75, 5.84, 7.45], [1.07, 7.85, 8.37], [2.82, 9.83, 9.48], [0.57, 5.94, 11.37], [3.28, 7.93, 12.39], [0.59, 9.92, 13.41], [2.83, 5.95, 15.23], [1.05, 7.93, 16.25], [2.83, 9.92, 17.28], [0.59, 5.95, 19.1], [3.28, 7.93, 20.12], [0.59, 9.92, 21.15], [2.83, 5.95, 22.96], [1.05, 7.93, 23.99], [2.8, 9.93, 25.01], [0.56, 6.02, 26.89], [3.26, 7.98, 27.96], [0.51, 9.99, 28.88], [1.77, 9.24, 56.55], [0.08, 7.25, 56.37], [2.31, 9.24, 54.09], [3.99, 7.26, 53.91], [0.57, 9.25, 51.06], [2.24, 7.26, 50.81], [0.01, 9.25, 48.57], [2.81, 7.28, 48.32], [1.77, 9.23, 45.6], [0.1, 7.26, 45.36], [2.33, 9.24, 43.12], [4.0, 7.25, 42.88], [0.57, 9.25, 40.16], [2.24, 7.26, 39.91], [0.01, 9.25, 37.68], [2.81, 7.28, 37.43], [1.76, 9.26, 34.57], [0.07, 7.29, 34.35], [2.32, 9.29, 32.09], [4.0, 7.3, 31.87], [1.77, 1.3, 56.55], [0.08, 11.22, 56.37], [2.31, 1.31, 54.09], [3.99, 11.22, 53.91], [0.57, 1.32, 51.06], [2.24, 11.23, 50.81], [0.01, 1.32, 48.57], [2.81, 11.24, 48.32], [1.77, 1.3, 45.6], [0.1, 11.23, 45.36], [2.33, 1.31, 43.12], [4.0, 11.22, 42.88], [0.57, 1.32, 40.16], [2.24, 11.23, 39.91], [0.01, 1.32, 37.68], [2.81, 11.24, 37.43], [1.75, 1.34, 34.58], [0.06, 11.26, 34.44], [2.25, 1.34, 32.08], [4.0, 11.28, 31.97], [1.77, 5.27, 56.55], [0.08, 3.29, 56.37], [2.31, 5.27, 54.09], [3.99, 3.29, 53.91], [0.57, 5.29, 51.06], [2.24, 3.3, 50.81], [0.01, 5.28, 48.57], [2.81, 3.31, 48.32], [1.77, 5.26, 45.6], [0.1, 3.29, 45.36], [2.33, 5.28, 43.12], [4.0, 3.28, 42.88], [0.57, 5.29, 40.16], [2.24, 3.3, 39.91], [0.01, 5.28, 37.68], [2.81, 3.31, 37.43], [1.76, 5.33, 34.54], [0.07, 3.33, 34.42], [2.31, 5.31, 32.06], [3.96, 3.3, 31.96]], "relaxed_positions_A": [[2.75, 11.79, 7.45], [1.07, 1.9, 8.37], [2.82, 3.88, 9.48], [0.57, 11.89, 11.37], [3.28, 1.98, 12.39], [0.59, 3.97, 13.41], [2.83, 0.0, 15.23], [1.05, 1.98, 16.25], [2.83, 3.97, 17.28], [0.59, 0.0, 19.1], [3.28, 1.98, 20.12], [0.59, 3.97, 21.15], [2.83, 0.0, 22.96], [1.05, 1.98, 23.99], [2.81, 3.98, 25.02], [0.54, 0.08, 26.91], [3.26, 2.05, 28.01], [0.47, 4.1, 28.97], [2.75, 5.84, 7.45], [1.07, 7.85, 8.37], [2.82, 9.83, 9.48], [0.57, 5.94, 11.37], [3.28, 7.93, 12.39], [0.59, 9.92, 13.41], [2.83, 5.95, 15.23], [1.05, 7.93, 16.25], [2.83, 9.92, 17.28], [0.59, 5.95, 19.1], [3.28, 7.93, 20.12], [0.59, 9.92, 21.15], [2.83, 5.95, 22.96], [1.05, 7.93, 23.99], [2.8, 9.93, 25.02], [0.57, 5.99, 26.87], [3.24, 7.95, 27.92], [0.51, 9.95, 28.85], [1.72, 9.28, 56.47], [0.02, 7.3, 56.29], [2.25, 9.28, 54.01], [3.94, 7.3, 53.83], [0.51, 9.3, 50.98], [2.18, 7.3, 50.73], [-0.05, 9.29, 48.49], [2.75, 7.32, 48.24], [1.71, 9.27, 45.52], [0.05, 7.3, 45.28], [2.28, 9.28, 43.04], [3.95, 7.29, 42.8], [0.51, 9.3, 40.08], [2.18, 7.3, 39.83], [-0.05, 9.29, 37.6], [2.75, 7.32, 37.35], [1.76, 9.27, 34.55], [0.08, 7.29, 34.33], [2.32, 9.29, 32.06], [4.0, 7.29, 31.85], [1.72, 1.34, 56.47], [0.02, 11.26, 56.29], [2.25, 1.35, 54.01], [3.94, 11.27, 53.83], [0.51, 1.36, 50.98], [2.18, 11.27, 50.73], [-0.05, 1.36, 48.49], [2.75, 11.29, 48.24], [1.71, 1.34, 45.52], [0.05, 11.27, 45.28], [2.28, 1.35, 43.04], [3.95, 11.26, 42.8], [0.51, 1.36, 40.08], [2.18, 11.27, 39.83], [-0.05, 1.36, 37.6], [2.75, 11.29, 37.35], [1.75, 1.33, 34.56], [0.07, 11.25, 34.42], [2.25, 1.34, 32.07], [4.0, 11.29, 31.95], [1.72, 5.31, 56.47], [0.02, 3.33, 56.29], [2.25, 5.31, 54.01], [3.94, 3.33, 53.83], [0.51, 5.33, 50.98], [2.18, 3.34, 50.73], [-0.05, 5.32, 48.49], [2.75, 3.35, 48.24], [1.71, 5.31, 45.52], [0.05, 3.33, 45.28], [2.28, 5.32, 43.04], [3.95, 3.32, 42.8], [0.51, 5.33, 40.08], [2.18, 3.34, 39.83], [-0.05, 5.32, 37.6], [2.75, 3.35, 37.35], [1.76, 5.31, 34.53], [0.07, 3.34, 34.4], [2.31, 5.3, 32.04], [3.96, 3.29, 31.95]], "largest_force_eV_per_A": 0.025}, "notes_on_the_results": {"warnings": ["The calculated cell of GeSe differs in shape from its measured one by over 5%, so the fit and the strains may not be the real crystal's."]}, "run_times": ["structure search with the learned potential PET-MAD and D3 (96 atoms): 134 s on 16 vCPUs (Intel Xeon).", "r²SCAN+rVV10 potentials and edges of a bulk crystal in our DFT code, 2 runs (3 to 8 atoms): 4 to 7 s each on 16 vCPUs (AMD EPYC).", "HSE06 band edges of a bulk crystal in our DFT code, 2 runs (3 to 8 atoms): 7 to 10 s each on 16 vCPUs (AMD EPYC).", "r²SCAN+rVV10 relaxation of a slab in our DFT code, 3 runs (36 to 96 atoms): 65 to 289 s each on 16 vCPUs (AMD EPYC, Intel Xeon).", "r²SCAN+rVV10 single point of a slab in our DFT code, 3 runs (36 to 96 atoms): 35 to 127 s each on 16 vCPUs (AMD EPYC, Intel Xeon)."]}